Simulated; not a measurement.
{"formula": "YCo5P3", "space_group": "Cmcm", "property": "orbital make-up of the electronic states", "method": {"name": "r²SCAN, with Löwdin's projections of the states", "program": "our DFT code", "known_error": "In our tests on 61 crystals, our DFT code and VASP agreed within 0.05 eV on a centre and 1 point on a share nine times in ten, but another choice of orbitals often changes a share by 10 to 60% of itself, and typically moves a centre by 0.1 eV, or by 0.3 for an early metal's d and 0.7 for a metal's p."}, "notes": ["Our DFT code projects the states on free atoms' orbitals, made orthogonal by Löwdin's method, and our own script averages over energy, so counts and shares are approximate.", "A shell's centre is the mean energy of the middle 80% of its filled states, over all its element's atoms, and its marks are the means around their 10% and 90% points. Its count includes its share of the bonds, so a formally empty shell has one too.", "Energies are from the Fermi level, and states are counted down to −12 eV, or −17 for Y 4d and P 3p. A shell may have gaps between its marks, so its centre is a mean and needn't be a level. Weight in a distant band can pull a mark far out, and the centre too.", "Densities of states are of both spins, and are converged to about 5%, except beside narrow peaks and in dips. Those at the Fermi level are averaged over about 0.1 eV, so beside a steep edge they take in its tail.", "The rest of the states lies in shells that aren't named, such as most elements' outer s, or in no orbital, as between the atoms. Most metals' empty p shells aren't projected on, so their neighbours' counts and shares take in part of that weight.", "The d shell of Y is wide enough to take in part of the neighbours' states, so its weight in the filled states and at the Fermi level can be too high.", "The remaining notes are on the crystal's structure and ground state.", "r²SCAN puts the magnetic metals Cr, Fe and Co too low in energy beside many of their compounds, so one that has been made can seem unstable, most of all where that element is among its competing phases.", "r²SCAN can give a metal moments that are too large, or that the real one lacks, and can choose the wrong order."], "caution": "The crystal's structure or ground state is in some doubt; see the notes after the results.", "values": {"filled_shells": {"Y 4d": {"electrons_per_atom": 2.2, "centre_eV": -3.21, "lower_mark_eV": null, "upper_mark_eV": -0.7}, "Co 3d": {"electrons_per_atom": 7.9, "centre_eV": -2.3, "lower_mark_eV": -4.9, "upper_mark_eV": -0.8}, "P 3p": {"electrons_per_atom": 3.7, "centre_eV": -5.42, "lower_mark_eV": -7.4, "upper_mark_eV": -2.4}}, "states_at_the_fermi_level_per_eV_per_atom": 0.38, "mean_states_per_eV_per_atom_in_ranges_from_the_fermi_level": {"−1.5 to 0 eV": 1.1, "−0.3 to 0 eV": 0.38, "0 to 0.3 eV": 0.53, "0 to 1.5 eV": 0.55}, "shares_at_the_fermi_level_percent": {"Co 3d": 73, "P 3p": 13, "Y 4d": 8, "the rest": 6}, "states_at_the_fermi_level_per_eV_per_atom_of_its_element": {"Y 4d": 0.29, "Co 3d": 0.51, "P 3p": 0.15}}, "structure": {"cell": {"a": 3.559, "b": 11.356, "c": 11.197}, "sites": [["Y", "4c", 0, 0.1606, 0.25], ["Co", "4a", 0, 0, 0], ["Co", "8f", 0, 0.1985, 0.5698], ["Co", "8f", 0, 0.4504, 0.1478], ["P", "4c", 0, 0.8795, 0.25], ["P", "8f", 0, 0.3821, 0.5391]], "relaxed_in": "r²SCAN", "starting_structure": "a calculated one from the Alexandria database"}, "ground_state": {"method": "r²SCAN", "program": "our DFT code", "energy_above_hull_meV_per_atom": 70, "magnetic_order": "ferromagnetic"}, "notes_on_the_results": {"notes": ["Part of Y 4d lies far down, among the s bands, which pull its lower mark down to −9.3 eV, so that isn't given as a value.", "Within 1.5 eV of the Fermi level the density of states, per eV and atom and averaged over about 0.1 eV, is highest (1.73) at −1.25 eV. Within 1.5 eV of the Fermi level it is lowest (0.27) at the upper end of that range.", "The remaining notes are on the crystal's structure and ground state.", "The crystal lies 70 meV per atom above another structure of this formula, one from the Materials Project in space group Pnma."]}, "run_times": {"this_property": ["Our DFT code, r²SCAN single point with density of states (18 atoms, 484 k-points, 2,166-point k-mesh for the density of states, spin-polarised): 2.2 min on 16 vCPUs (AMD EPYC)."]}}